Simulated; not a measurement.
{"formula": "ScV3O9", "space_group": "C2/c", "property": "dielectric response", "method": {"name": "r²SCAN perturbation theory, at 0 K", "program": "dft", "known_error": "In our tests against measurements, in r²SCAN, electronic permittivities under 5, in transition metals' compounds, were typically 10% off (4 crystals), and static ones under 20 were 4% off (85, mostly measured at room temperature)."}, "notes": ["The indices and the reflectance, at normal incidence, hold well below the gap and above the vibrations, and the polarisability is by Clausius and Mossotti's relation. A single permittivity is a mean over directions, and the single index and the reflectance follow from the mean electronic permittivity. The principal indices are listed lowest first, and the birefringence is their spread.", "Tensors have x along a and y in the plane of a and b, and a Born tensor is that of the atom at its site's listed position, with a row for each direction of the field. An element's sites are numbered in the structure's order.", "The listed frequencies are harmonic, at Γ and transverse, with each degenerate set given once. Stability away from Γ wasn't calculated.", "The remaining notes are on the crystal's structure and ground state.", "In our tests on thirteen oxides of pentavalent V, the gap in r²SCAN was from 13% narrower than the measured one to 30% wider, and more often wider."], "caution": "Some of these results are doubtful; see the notes after them.", "structure": {"cell": {"a": 14.39, "b": 7.134, "c": 10.293, "beta": 125.99}, "sites": [["Sc", "4c", 0.25, 0.25, 0], ["V", "4e", 0, 0.4683, 0.25], ["V", "8f", 0.1172, 0.1023, 0.1774], ["O", "4a", 0, 0, 0], ["O", "8f", 0.0698, 0.3236, 0.1935], ["O", "8f", 0.0976, 0.3986, 0.9019], ["O", "8f", 0.1575, 0.0309, 0.8341], ["O", "8f", 0.2251, 0.1281, 0.1627]], "relaxed_in": "r²SCAN", "starting_structure": "a calculated one from the Alexandria database"}, "values": {"static_permittivity": 10.6, "electronic_permittivity": 3.72, "ionic_permittivity": 6.9, "refractive_index": 1.93, "principal_refractive_indices": [1.911, 1.924, 1.949], "birefringence": 0.038, "reflectance_below_the_gap": 0.1, "electronic_polarisability_Å3_per_formula_unit": 24.2, "static_permittivity_tensor": [[10.4, 0, 0], [0, 10.9, 0], [0, 0, 10.5]], "electronic_permittivity_tensor": [[3.69, 0, -0.02], [0, 3.8, 0], [-0.02, 0, 3.66]], "born_charges_e": [{"site": "Sc", "mean": 5.5, "tensor": [[5.68, 0.48, -1.26], [-1.06, 5.46, -0.22], [1.47, 0.6, 5.36]]}, {"site": "V1", "mean": 4.66, "tensor": [[4.85, 0, 0.45], [0, 5.23, 0], [-0.5, 0, 3.91]]}, {"site": "V2", "mean": 4.59, "tensor": [[4.36, -0.84, 0.2], [0.47, 4.59, 0.18], [-0.48, 0.52, 4.82]]}, {"site": "O1", "mean": -2.36, "tensor": [[-0.97, -0.52, -1.24], [-0.87, -1.64, -2.17], [-1.59, -1.98, -4.48]]}, {"site": "O2", "mean": -2.31, "tensor": [[-2.66, 2.5, 0.62], [2.34, -3.52, -0.65], [0.96, -1.11, -0.74]]}, {"site": "O3", "mean": -2.12, "tensor": [[-1.79, 0.99, -1.02], [1.31, -2.25, 1.83], [-1.14, 1.38, -2.32]]}, {"site": "O4", "mean": -2.03, "tensor": [[-0.78, -0.05, 0.17], [0.27, -2.28, -1.7], [0.25, -1.96, -3.04]]}, {"site": "O5", "mean": -2.03, "tensor": [[-3.91, -0.79, 1.06], [-0.81, -1.06, 0.29], [0.72, 0.16, -1.11]]}], "infrared_active_frequencies_cm-1": [34, 65, 68, 72, 86, 95, 121, 131, 138, 183, 186, 212, 213, 240, 244, 249, 264, 265, 283, 306, 310, 320, 329, 338, 346, 355, 362, 365, 396, 398, 493, 548, 683, 778, 825, 840, 875, 888, 890, 987, 998, 1007], "permittivity_that_each_adds": [0.14, 0.04, 0.0, 0.01, 0.13, 0.08, 0.11, 0.14, 0.06, 0.03, 0.05, 0.25, 0.07, 0.04, 0.42, 0.81, 0.0, 0.42, 0.93, 0.01, 0.0, 0.08, 0.09, 0.17, 0.07, 0.0, 0.32, 0.15, 0.02, 0.17, 0.13, 0.06, 0.46, 0.45, 0.41, 0.14, 0.27, 0.06, 0.11, 0.0, 0.01, 0.0], "other_optical_frequencies_cm-1": [64, 111, 130, 148, 153, 161, 184, 186, 217, 236, 248, 262, 264, 278, 287, 301, 326, 326, 361, 372, 411, 476, 481, 520, 570, 759, 815, 876, 879, 982, 986, 1011, 1037], "highest_polar_longitudinal_frequency_cm-1": 1045}, "ground_state": {"method": "r²SCAN", "program": "dft", "energy_above_hull_meV_per_atom": 0, "magnetic_order": "none"}, "notes_on_the_results": {"notes": ["The k-mesh may be coarse for the vibrations. It wasn't refined further, since a small error in their forces would change the static permittivity by under 4%.", "Of the 6.90 that the ions add to the mean permittivity, 0.93 comes from the vibration at 283 cm⁻¹ (kinetic energy 49% Sc and 44% O) and 0.81 from that at 249 cm⁻¹ (54% Sc and 37% O). The lowest vibration that adds 0.1 or more is at 34 cm⁻¹ (82% O and 11% V), and adds 0.14. The polar vibrations' mean frequency, weighted by what each adds and taken over inverse squares, is 171 cm⁻¹.", "The lowest optical vibration's kinetic energy is 82% O and 11% V, and the highest one's 74% O and 26% V.", "The structure's symmetry forbids piezoelectricity."]}, "run_times": {"this_property": ["r²SCAN DFPT Γ-point phonons, permittivity and Born charges with their ground state (26 atoms, 24 k-points, further k-points of its own for the field's response): 57 s on 16 vCPUs (AMD EPYC)."]}}